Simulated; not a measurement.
{"material": "β-AlIn₀.₂₅Ga₀.₇₅O₃/β-Ga₂O₃ on β-Ga₂O₃(010)", "family": "junctions of β-Ga₂O₃'s alloys", "design": {"substrate": "beta-Ga2O3", "face": "010", "first": "beta-AlIn0.25Ga0.75O3", "second": "beta-Ga2O3"}, "junction": "β-AlIn₀.₂₅Ga₀.₇₅O₃/β-Ga₂O₃ on β-Ga₂O₃(010)", "structure": "β-gallia", "substrate": "β-Ga₂O₃", "face": "(010)", "method": {"program": "dft", "version": "0.2.0 for most permittivities and relaxations of superlattices", "settings": "PAW at 520 eV. Each layer is relaxed in r²SCAN as a strained bulk crystal. Its band edges are those of a dielectric-dependent hybrid, which is PBE0 with its share of exact exchange set once to the inverse of the layer's electronic permittivity in r²SCAN. r²SCAN adds the shifts from a finer k-mesh and from spin–orbit coupling. The potentials at the atoms of an r²SCAN superlattice line up the two layers, whose middles are held while the interfaces relax, and the barriers are the mean of its two interfaces'."}, "check_against_measurements": {"summary": "The barrier for electrons was compared with 10 measured junctions of β-(Al,Ga)₂O₃ on β-Ga₂O₃ (Bhuiyan et al., 2020, 2021 and 2023; Wakabayashi et al., 2018), each a valence offset from photoemission plus measured gaps, with up to 52% Al, which was rounded to eighths. Its mean error was 0.07 eV in a value and 0.12 eV in a change between two junctions, but nine of the ten come from one laboratory and are uncertain by 0.15 to 0.2 eV, and four are on (100), which isn't offered here since its calculated value depends by up to 0.2 eV on where the alloy's cell is cut. The barrier for holes, on which the type of alignment rests, failed its check, and the face's effect, alloys with In or more Al, other substrates and the gaps are unchecked.", "properties": {"barrier for electrons": {"bar": "met", "least_change_taken_as_resolved": "0.2 eV"}}, "failed": {"barrier for holes": "an error in a change of 0.133 eV, against a bar of 0.06 and 0.125 for predicting no change"}}, "warnings": "An alloy is one small ordered cell, the interfaces are undoped, and the atoms don't vibrate. Whether a layer could be grown, or would relax its strain, separate or take another structure, is untested.", "definitions": "The barrier for electrons is the second layer's conduction edge less the first's, and that for holes is the first's valence edge less the second's. Of the four methods, the last is the result, and the only one that the check against measurements speaks of. The substrate only sets the lattice in the plane. Strain is positive under tension, against a lattice that in an alloy is interpolated linearly between calculated ones.", "barriers_from_the_first_layer_into_the_second_eV": {"r²SCAN": {"electrons": -0.582, "holes": 0.164}, "HSE06": {"electrons": -0.514, "holes": 0.138}, "dielectric-dependent hybrid": {"electrons": -0.623, "holes": -0.069}, "that hybrid with spin–orbit coupling": {"electrons": -0.623, "holes": -0.069}}, "calculated_alignment": "between straddling and staggered, as one barrier is under 0.1 eV", "layers": [{"material": "β-AlIn₀.₂₅Ga₀.₇₅O₃", "is_an_ordered_model_of_an_alloy": true, "strains_along_the_cell_vectors_in_the_plane_percent": [0.73, 0.34], "principal_strains_in_the_plane_percent": [0.07, 0.84], "strain_along_the_growth_percent": -0.52, "mean_bonds_A": {"In–O": 2.131, "Al–O": 1.952, "Ga–O in tetrahedra": 1.841, "Al–O in tetrahedra": 1.796}, "electronic_permittivity_r2scan": 3.4, "share_of_exact_exchange": 0.294, "orbitals_of_the_edges_r2scan": {"valence": {"O 2p": 0.98, "Al 3p": 0.007}, "conduction": {"O 2s": 0.285, "O 2p": 0.092, "In 5s": 0.166, "Al 3s": 0.137, "Al 3p": 0.008, "Ga 4s": 0.296, "Ga 4p": 0.013}}, "gap_eV": {"r²SCAN": 3.441, "HSE06": 4.546, "dielectric-dependent hybrid": 5.732, "that hybrid with spin–orbit coupling": 5.733}, "structure_before_relaxing_A": {"symbols": ["O", "O", "O", "O", "O", "O", "O", "O", "O", "O", "O", "O", "In", "Al", "Al", "Al", "Ga", "Al", "Ga", "Ga"], "cell": [[5.809, 0.0, 0.0], [-2.925066, 11.899769, 0.0], [0.0, 0.0, 3.012804]], "positions": [[0.156354, 1.963462, 0.0], [2.764431, 2.05866, 0.0], [0.04208, 5.902285, 0.0], [2.841854, 5.997484, 0.0], [0.119503, 9.841109, 0.0], [2.72758, 9.936307, 0.0], [4.304387, 0.047599, 1.506402], [1.582036, 3.891225, 1.506402], [4.190113, 3.986423, 1.506402], [-1.306179, 7.913346, 1.506402], [1.301898, 8.008545, 1.506402], [-1.420453, 11.85217, 1.506402], [2.990452, 4.045922, 0.0], [-0.106518, 7.853848, 0.0], [1.356015, 1.903963, 1.506402], [1.527919, 9.995806, 1.506402], [4.354899, 1.070979, 0.0], [-1.470965, 10.82879, 0.0], [-0.008432, 4.878905, 1.506402], [2.892366, 7.020864, 1.506402]]}, "structure_after_relaxing_A": {"symbols": ["O", "O", "O", "O", "O", "O", "O", "O", "O", "O", "O", "O", "In", "Al", "Al", "Al", "Ga", "Al", "Ga", "Ga"], "cell": [[5.809, 0.0, 0.0], [-2.925066, 11.899769, 0.0], [0.0, 0.0, 3.005435]], "positions": [[0.178785, 1.755214, -0.0], [2.671347, 1.874483, 0.0], [0.100165, 6.05882, -0.0], [2.87577, 6.191707, -0.0], [0.088729, 9.864299, 0.0], [2.702485, 9.982857, 0.0], [4.273405, -0.05353, 1.502718], [1.440109, 3.761839, 1.502718], [4.373211, 3.946846, 1.502718], [-1.20286, 7.980113, 1.502718], [1.291338, 8.136985, 1.502718], [-1.465114, 11.731685, 1.502718], [2.954364, 4.066224, 0.0], [-0.051966, 7.949889, -0.0], [1.311528, 1.721195, 1.502718], [1.49962, 10.028781, 1.502718], [4.322254, 0.987859, 0.0], [-1.497701, 10.780213, 0.0], [0.039388, 4.991616, 1.502718], [2.934486, 7.240595, 1.502718]]}}, {"material": "β-Ga₂O₃", "is_an_ordered_model_of_an_alloy": false, "strains_along_the_cell_vectors_in_the_plane_percent": [0.0, 0.0], "principal_strains_in_the_plane_percent": [0.0, 0.0], "strain_along_the_growth_percent": -0.0, "mean_bonds_A": {"Ga–O": 1.998, "Ga–O in tetrahedra": 1.844}, "electronic_permittivity_r2scan": 3.77, "share_of_exact_exchange": 0.265, "orbitals_of_the_edges_r2scan": {"valence": {"O 2p": 0.986, "Ga 4p": 0.005, "Ga 3d": 0.007}, "conduction": {"O 2s": 0.318, "O 2p": 0.009, "Ga 4s": 0.66, "Ga 4p": 0.012}}, "gap_eV": {"r²SCAN": 3.023, "HSE06": 4.17, "dielectric-dependent hybrid": 5.04, "that hybrid with spin–orbit coupling": 5.041}, "structure_before_relaxing_A": {"symbols": ["O", "O", "O", "O", "O", "O", "O", "O", "O", "O", "O", "O", "Ga", "Ga", "Ga", "Ga", "Ga", "Ga", "Ga", "Ga"], "cell": [[5.809, 0.0, 0.0], [-2.925066, 11.899769, 0.0], [0.0, 0.0, 3.039]], "positions": [[0.156354, 1.963462, 0.0], [2.764431, 2.05866, 0.0], [0.04208, 5.902285, 0.0], [2.841854, 5.997484, 0.0], [0.119503, 9.841109, 0.0], [2.72758, 9.936307, 0.0], [4.304387, 0.047599, 1.5195], [1.582036, 3.891225, 1.5195], [4.190113, 3.986423, 1.5195], [-1.306179, 7.913346, 1.5195], [1.301898, 8.008545, 1.5195], [-1.420453, 11.85217, 1.5195], [2.990452, 4.045922, 0.0], [-0.106518, 7.853848, 0.0], [1.356015, 1.903963, 1.5195], [1.527919, 9.995806, 1.5195], [4.354899, 1.070979, 0.0], [-1.470965, 10.82879, 0.0], [-0.008432, 4.878905, 1.5195], [2.892366, 7.020864, 1.5195]]}, "structure_after_relaxing_A": {"symbols": ["O", "O", "O", "O", "O", "O", "O", "O", "O", "O", "O", "O", "Ga", "Ga", "Ga", "Ga", "Ga", "Ga", "Ga", "Ga"], "cell": [[5.809, 0.0, 0.0], [-2.925066, 11.899769, 0.0], [0.0, 0.0, 3.038931]], "positions": [[0.15384, 1.95406, 0.0], [2.766487, 2.062662, 0.0], [0.036774, 5.905395, 0.0], [2.84716, 5.994374, 0.0], [0.117447, 9.837107, 0.0], [2.730094, 9.945709, 0.0], [4.309693, 0.04449, 1.519465], [1.57998, 3.887223, 1.519465], [4.192627, 3.995825, 1.519465], [-1.308693, 7.903944, 1.519465], [1.303954, 8.012546, 1.519465], [-1.425759, 11.855279, 1.519465], [2.983887, 4.061075, 0.0], [-0.099953, 7.838694, 0.0], [1.36258, 1.88881, 1.519465], [1.521354, 10.01096, 1.519465], [4.352297, 1.077577, 0.0], [-1.468363, 10.822192, 0.0], [-0.00583, 4.872308, 1.519465], [2.889764, 7.027461, 1.519465]]}}], "superlattice": {"thicknesses_A": {"β-AlIn₀.₂₅Ga₀.₇₅O₃": 10.5, "β-Ga₂O₃": 10.6}, "atoms_held": [2, 5, 9, 12, 16, 19, 22, 25, 29, 32, 36, 39, 44, 47, 50, 53, 58, 61, 64, 67, 71, 74, 78, 81, 85, 88, 93, 96, 100, 103, 107, 110, 113, 116, 121, 124, 127, 130, 135, 138], "structure_before_relaxing_A": {"symbols": ["O", "O", "O", "O", "O", "O", "O", "O", "O", "O", "O", "O", "O", "O", "O", "O", "O", "O", "O", "O", "O", "O", "O", "O", "O", "O", "O", "O", "O", "O", "O", "O", "O", "O", "O", "O", "O", "O", "O", "O", "O", "O", "In", "In", "In", "In", "Al", "Al", "Al", "Al", "Al", "Al", "Al", "Al", "Al", "Al", "Ga", "Ga", "Ga", "Ga", "Al", "Al", "Al", "Ga", "Ga", "Ga", "Ga", "Ga", "Ga", "Ga", "O", "O", "O", "O", "O", "O", "O", "O", "O", "O", "O", "O", "O", "O", "O", "O", "O", "O", "O", "O", "O", "O", "O", "O", "O", "O", "O", "O", "O", "O", "O", "O", "O", "O", "O", "O", "O", "O", "O", "O", "O", "O", "Ga", "Ga", "Ga", "Ga", "Ga", "Ga", "Ga", "Ga", "Ga", "Ga", "Ga", "Ga", "Ga", "Ga", "Ga", "Ga", "Ga", "Ga", "Ga", "Ga", "Ga", "Ga", "Ga", "Ga", "Ga", "Ga", "Ga", "Ga"], "cell": [[5.809, 0.0, 0.0], [-2.925066, 11.899769, 0.0], [0.0, 0.0, 21.155281]], "positions": [[0.178785, 1.755214, -0.0], [0.178785, 1.755214, 3.005435], [0.178785, 1.755214, 6.01087], [0.178785, 1.755214, 9.016305], [2.671347, 1.874483, 3.005435], [2.671347, 1.874483, 6.01087], [2.671347, 1.874483, 9.016305], [0.100165, 6.05882, -0.0], [0.100165, 6.05882, 3.005435], [0.100165, 6.05882, 6.01087], [0.100165, 6.05882, 9.016305], [2.87577, 6.191707, 3.005435], [2.87577, 6.191707, 6.01087], [2.87577, 6.191707, 9.016305], [0.088729, 9.864299, -0.0], [0.088729, 9.864299, 3.005435], [0.088729, 9.864299, 6.01087], [0.088729, 9.864299, 9.016305], [2.702485, 9.982857, 3.005435], [2.702485, 9.982857, 6.01087], [2.702485, 9.982857, 9.016305], [1.348339, 11.846239, 1.502718], [1.348339, 11.846239, 4.508153], [1.348339, 11.846239, 7.513588], [1.440109, 3.761839, 1.502718], [1.440109, 3.761839, 4.508153], [1.440109, 3.761839, 7.513588], [1.440109, 3.761839, 10.519023], [4.373211, 3.946846, 1.502718], [4.373211, 3.946846, 4.508153], [4.373211, 3.946846, 7.513588], [-1.20286, 7.980113, 1.502718], [-1.20286, 7.980113, 4.508153], [-1.20286, 7.980113, 7.513588], [-1.20286, 7.980113, 10.519023], [1.291338, 8.136985, 1.502718], [1.291338, 8.136985, 4.508153], [1.291338, 8.136985, 7.513588], [-1.465114, 11.731685, 1.502718], [-1.465114, 11.731685, 4.508153], [-1.465114, 11.731685, 7.513588], [-1.465114, 11.731685, 10.519023], [2.954364, 4.066224, -0.0], [2.954364, 4.066224, 3.005435], [2.954364, 4.066224, 6.01087], [2.954364, 4.066224, 9.016305], [-0.051966, 7.949889, 3.005435], [-0.051966, 7.949889, 6.01087], [-0.051966, 7.949889, 9.016305], [1.311528, 1.721195, 1.502718], [1.311528, 1.721195, 4.508153], [1.311528, 1.721195, 7.513588], [1.49962, 10.028781, 1.502718], [1.49962, 10.028781, 4.508153], [1.49962, 10.028781, 7.513588], [1.49962, 10.028781, 10.519023], [4.322254, 0.987859, -0.0], [4.322254, 0.987859, 3.005435], [4.322254, 0.987859, 6.01087], [4.322254, 0.987859, 9.016305], [-1.497701, 10.780213, 3.005435], [-1.497701, 10.780213, 6.01087], [-1.497701, 10.780213, 9.016305], [0.039388, 4.991616, 1.502718], [0.039388, 4.991616, 4.508153], [0.039388, 4.991616, 7.513588], [2.934486, 7.240595, 1.502718], [2.934486, 7.240595, 4.508153], [2.934486, 7.240595, 7.513588], [2.934486, 7.240595, 10.519023], [0.15384, 1.95406, 12.038488], [0.15384, 1.95406, 15.077419], [0.15384, 1.95406, 18.11635], [2.766487, 2.062662, 12.038488], [2.766487, 2.062662, 15.077419], [2.766487, 2.062662, 18.11635], [2.766487, 2.062662, 0.0], [0.036774, 5.905395, 12.038488], [0.036774, 5.905395, 15.077419], [0.036774, 5.905395, 18.11635], [2.84716, 5.994374, 12.038488], [2.84716, 5.994374, 15.077419], [2.84716, 5.994374, 18.11635], [2.84716, 5.994374, 0.0], [0.117447, 9.837107, 12.038488], [0.117447, 9.837107, 15.077419], [0.117447, 9.837107, 18.11635], [2.730094, 9.945709, 12.038488], [2.730094, 9.945709, 15.077419], [2.730094, 9.945709, 18.11635], [2.730094, 9.945709, 0.0], [4.309693, 0.04449, 10.519022], [4.309693, 0.04449, 13.557953], [4.309693, 0.04449, 16.596884], [4.309693, 0.04449, 19.635815], [1.57998, 3.887223, 13.557953], [1.57998, 3.887223, 16.596884], [1.57998, 3.887223, 19.635815], [4.192627, 3.995825, 10.519022], [4.192627, 3.995825, 13.557953], [4.192627, 3.995825, 16.596884], [4.192627, 3.995825, 19.635815], [-1.308693, 7.903944, 13.557953], [-1.308693, 7.903944, 16.596884], [-1.308693, 7.903944, 19.635815], [1.303954, 8.012546, 10.519022], [1.303954, 8.012546, 13.557953], [1.303954, 8.012546, 16.596884], [1.303954, 8.012546, 19.635815], [-1.425759, 11.855279, 13.557953], [-1.425759, 11.855279, 16.596884], [-1.425759, 11.855279, 19.635815], [2.983887, 4.061075, 12.038488], [2.983887, 4.061075, 15.077419], [2.983887, 4.061075, 18.11635], [-0.099953, 7.838694, 12.038488], [-0.099953, 7.838694, 15.077419], [-0.099953, 7.838694, 18.11635], [-0.099953, 7.838694, 0.0], [1.36258, 1.88881, 10.519022], [1.36258, 1.88881, 13.557953], [1.36258, 1.88881, 16.596884], [1.36258, 1.88881, 19.635815], [1.521354, 10.01096, 13.557953], [1.521354, 10.01096, 16.596884], [1.521354, 10.01096, 19.635815], [4.352297, 1.077577, 12.038488], [4.352297, 1.077577, 15.077419], [4.352297, 1.077577, 18.11635], [-1.468363, 10.822192, 12.038488], [-1.468363, 10.822192, 15.077419], [-1.468363, 10.822192, 18.11635], [-1.468363, 10.822192, 0.0], [-0.00583, 4.872308, 10.519022], [-0.00583, 4.872308, 13.557953], [-0.00583, 4.872308, 16.596884], [-0.00583, 4.872308, 19.635815], [2.889764, 7.027461, 13.557953], [2.889764, 7.027461, 16.596884], [2.889764, 7.027461, 19.635815]]}, "structure_after_relaxing_A": {"symbols": ["O", "O", "O", "O", "O", "O", "O", "O", "O", "O", "O", "O", "O", "O", "O", "O", "O", "O", "O", "O", "O", "O", "O", "O", "O", "O", "O", "O", "O", "O", "O", "O", "O", "O", "O", "O", "O", "O", "O", "O", "O", "O", "In", "In", "In", "In", "Al", "Al", "Al", "Al", "Al", "Al", "Al", "Al", "Al", "Al", "Ga", "Ga", "Ga", "Ga", "Al", "Al", "Al", "Ga", "Ga", "Ga", "Ga", "Ga", "Ga", "Ga", "O", "O", "O", "O", "O", "O", "O", "O", "O", "O", "O", "O", "O", "O", "O", "O", "O", "O", "O", "O", "O", "O", "O", "O", "O", "O", "O", "O", "O", "O", "O", "O", "O", "O", "O", "O", "O", "O", "O", "O", "O", "O", "Ga", "Ga", "Ga", "Ga", "Ga", "Ga", "Ga", "Ga", "Ga", "Ga", "Ga", "Ga", "Ga", "Ga", "Ga", "Ga", "Ga", "Ga", "Ga", "Ga", "Ga", "Ga", "Ga", "Ga", "Ga", "Ga", "Ga", "Ga"], "cell": [[5.809, 0.0, 0.0], [-2.925066, 11.899769, 0.0], [0.0, 0.0, 21.155281]], "positions": [[0.153188, 1.835089, 0.058345], [0.166762, 1.788942, 3.025692], [0.178785, 1.755214, 6.01087], [0.141093, 1.828219, 8.959227], [2.672874, 1.884407, 3.030321], [2.671347, 1.874483, 6.01087], [2.695655, 1.901667, 8.959752], [0.061287, 5.942607, -0.037929], [0.093949, 6.040917, 2.99663], [0.100165, 6.05882, 6.01087], [0.068474, 6.01558, 9.046505], [2.870897, 6.175235, 3.021753], [2.87577, 6.191707, 6.01087], [2.854112, 6.167141, 8.997823], [0.133972, 9.863602, 0.040359], [0.089748, 9.867531, 3.012507], [0.088729, 9.864299, 6.01087], [0.08334, 9.854408, 9.0241], [2.703142, 9.983611, 3.024062], [2.702485, 9.982857, 6.01087], [2.693154, 9.997615, 9.000127], [1.358479, 11.846332, 1.507467], [1.348339, 11.846239, 4.508153], [1.342143, 11.838512, 7.511125], [1.462534, 3.763861, 1.49136], [1.440109, 3.761839, 4.508153], [1.456992, 3.772258, 7.529444], [1.516661, 3.850299, 10.634971], [4.362925, 3.927626, 1.47791], [4.373211, 3.946846, 4.508153], [4.366455, 3.961618, 7.531894], [-1.231973, 7.974096, 1.564216], [-1.20286, 7.980113, 4.508153], [-1.202511, 7.973225, 7.513892], [-1.258066, 7.943841, 10.477215], [1.294267, 8.118372, 1.575639], [1.291338, 8.136985, 4.508153], [1.287479, 8.128975, 7.509803], [-1.464889, 11.796506, 1.582619], [-1.465114, 11.731685, 4.508153], [-1.466872, 11.739986, 7.505104], [-1.451765, 11.7675, 10.452321], [2.977353, 4.068899, -0.056088], [2.963199, 4.064682, 2.999741], [2.954364, 4.066224, 6.01087], [2.980764, 4.067798, 9.069587], [-0.044029, 7.935229, 3.023149], [-0.051966, 7.949889, 6.01087], [-0.056142, 7.918811, 9.015477], [1.318181, 1.769068, 1.539698], [1.311528, 1.721195, 4.508153], [1.322236, 1.742144, 7.492965], [1.487631, 10.018813, 1.547061], [1.49962, 10.028781, 4.508153], [1.49844, 10.0217, 7.504171], [1.490746, 10.014556, 10.4879], [4.32614, 1.005299, 0.016229], [4.322837, 0.995678, 3.010062], [4.322254, 0.987859, 6.01087], [4.323173, 0.977895, 9.012324], [-1.49843, 10.773609, 3.027331], [-1.497701, 10.780213, 6.01087], [-1.499933, 10.770411, 8.988296], [0.040136, 4.95009, 1.509604], [0.039388, 4.991616, 4.508153], [0.047718, 4.984296, 7.515943], [2.91847, 7.221501, 1.518905], [2.934486, 7.240595, 4.508153], [2.934049, 7.232277, 7.515711], [2.902451, 7.145439, 10.540538], [0.145773, 1.868512, 12.036261], [0.15384, 1.95406, 15.077419], [0.152756, 1.908643, 18.112202], [2.751715, 2.030484, 12.035687], [2.766487, 2.062662, 15.077419], [2.750953, 2.042945, 18.117676], [2.692113, 1.904907, 0.061535], [0.063127, 5.969568, 12.074316], [0.036774, 5.905395, 15.077419], [0.05644, 5.948727, 18.084222], [2.85418, 6.031502, 12.017605], [2.84716, 5.994374, 15.077419], [2.853684, 6.008485, 18.132843], [2.863911, 6.172782, 0.021247], [0.1295, 9.852346, 11.999388], [0.117447, 9.837107, 15.077419], [0.122384, 9.84954, 18.101532], [2.68785, 9.935084, 11.968658], [2.730094, 9.945709, 15.077419], [2.729012, 9.9269, 18.121367], [2.695328, 9.9287, 0.072749], [4.285323, -0.034291, 10.541716], [4.30054, 0.02979, 13.571874], [4.309693, 0.04449, 16.596884], [4.303357, 0.029224, 19.621989], [1.572774, 3.881938, 13.563376], [1.57998, 3.887223, 16.596884], [1.523163, 3.846377, 19.532614], [4.282361, 3.975426, 10.69494], [4.193975, 4.00525, 13.581585], [4.192627, 3.995825, 16.596884], [4.27357, 3.953102, 19.475192], [-1.316885, 7.930958, 13.557603], [-1.308693, 7.903944, 16.596884], [-1.292507, 7.962711, 19.628267], [1.299925, 8.102652, 10.464392], [1.305143, 8.026142, 13.557504], [1.303954, 8.012546, 16.596884], [1.29549, 8.048899, 19.632757], [-1.436913, 11.822936, 13.536188], [-1.425759, 11.855279, 16.596884], [-1.450022, 11.80134, 19.650833], [2.966956, 4.058182, 12.093819], [2.983887, 4.061075, 15.077419], [2.968661, 4.051073, 18.06901], [-0.10197, 7.886141, 12.036562], [-0.099953, 7.838694, 15.077419], [-0.093013, 7.872101, 18.103188], [-0.089223, 7.887378, -0.000391], [1.31453, 1.802604, 10.505671], [1.35563, 1.85748, 13.548059], [1.36258, 1.88881, 16.596884], [1.313521, 1.821989, 19.65124], [1.528512, 10.010206, 13.543613], [1.521354, 10.01096, 16.596884], [1.527889, 10.022526, 19.656064], [4.325258, 1.033586, 12.036884], [4.352297, 1.077577, 15.077419], [4.336157, 1.073058, 18.111915], [-1.493442, 10.790408, 12.006503], [-1.468363, 10.822192, 15.077419], [-1.473536, 10.810143, 18.110508], [-1.490209, 10.799435, 0.039812], [0.011693, 4.947544, 10.558707], [-0.006541, 4.884413, 13.556711], [-0.00583, 4.872308, 16.596884], [0.004975, 4.914277, 19.586041], [2.889244, 7.036564, 13.558816], [2.889764, 7.027461, 16.596884], [2.899536, 7.112547, 19.60894]]}}, "run_times": ["r²SCAN relaxation of a strained layer in the DFT code (20 atoms): 32 s on 16 vCPUs (AMD EPYC).", "r²SCAN bands and permittivity of a strained layer in the DFT code (20 atoms): 92 s on 16 vCPUs (AMD EPYC).", "r²SCAN, HSE06, dielectric-dependent hybrid and spin–orbit levels of a strained layer in the DFT code (20 atoms): 115 s on 16 vCPUs (Intel Xeon).", "r²SCAN relaxation of a strained layer in the DFT code (20 atoms): 43 s on 16 vCPUs (Intel Xeon).", "r²SCAN bands and permittivity of a strained layer in the DFT code (20 atoms): 545 s on 16 vCPUs (Intel Xeon).", "r²SCAN, HSE06, dielectric-dependent hybrid and spin–orbit levels of a strained layer in the DFT code (20 atoms): 74 s on 16 vCPUs (AMD EPYC).", "r²SCAN relaxation of the superlattice (140 atoms): 164 s on 16 vCPUs (Intel Xeon)."]}